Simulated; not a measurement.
{"material": "amorphous Ge₁₉Se₅₅Te₂₆", "nominal_atomic_percent": {"Ge": 19.0, "Se": 55.0, "Te": 26.0}, "how_its_cells_were_made": "A learned potential (a NEP) cooled 6 melts of about 100 atoms (starting temperature 1200 K) at 0.7 K/ps, under 0.3 GPa, and another, PET-MAD, annealed them. VASP, in r²SCAN+rVV10 without spin, then relaxed each glass's atoms and volume at 0 K. The melts were cooled under a load, which was chosen to bring six trial glasses near their measured densities. So fast a quench leaves more disorder than a real glass has, and the composition may really crystallise or unmix.", "cell": "Number 3 of 6. One cell's values scatter about the glass's.", "atoms_in_the_cell": {"Ge": 19, "Se": 55, "Te": 26}, "structure": {"method": "A learned potential's quench, last relaxed in r²SCAN+rVV10 by our DFT code.", "cubic_cell_side_angstrom": 14.845, "positions_angstrom": {"Ge": [[3.35, 1.06, 1.69], [11.35, 9.35, 10.9], [4.47, 10.73, 10.52], [0.25, 13.28, 7.55], [9.8, 3.19, 10.25], [13.25, 2.43, 5.62], [11.06, 10.74, 14.12], [3.67, 8.17, 12.0], [5.07, 10.94, 2.21], [2.98, 3.22, 3.73], [13.22, 5.3, 2.79], [4.88, 4.91, 12.45], [3.18, 2.59, 13.36], [14.12, 13.71, 4.12], [9.35, 6.75, 9.56], [12.37, 12.66, 1.29], [7.04, 4.43, 8.06], [14.6, 1.18, 8.87], [9.83, 2.45, 6.57]], "Se": [[6.94, 5.82, 12.96], [14.41, 7.16, 1.83], [7.05, 6.6, 8.97], [2.81, 13.86, 2.7], [14.45, 4.44, 4.63], [4.73, 4.1, 7.67], [11.0, 2.33, 4.56], [12.13, 12.85, 13.76], [1.68, 14.66, 8.85], [8.71, 10.65, 13.68], [13.15, 14.64, 7.5], [4.52, 2.76, 11.43], [14.53, 1.17, 3.95], [11.59, 11.71, 10.49], [3.03, 8.09, 14.34], [12.21, 8.93, 13.07], [7.54, 2.78, 9.67], [8.5, 0.48, 6.96], [7.87, 11.53, 6.1], [3.1, 9.81, 3.0], [2.34, 9.65, 10.74], [11.32, 2.83, 8.43], [12.72, 7.97, 9.51], [2.6, 1.7, 5.6], [7.09, 9.74, 2.45], [0.05, 11.13, 8.54], [3.85, 4.49, 14.57], [5.49, 10.73, 8.37], [0.83, 2.83, 13.34], [1.62, 2.68, 1.83], [1.23, 9.51, 14.24], [14.64, 12.79, 1.96], [9.2, 7.19, 0.47], [5.82, 9.18, 11.72], [13.34, 1.36, 10.88], [3.44, 6.09, 10.97], [0.66, 3.18, 7.95], [7.83, 0.27, 4.73], [3.79, 0.49, 14.29], [11.81, 13.16, 4.5], [4.79, 11.15, 14.68], [11.25, 14.35, 2.51], [2.76, 5.54, 4.1], [10.0, 1.52, 11.93], [5.03, 2.36, 2.83], [13.5, 9.9, 5.32], [1.02, 12.69, 5.4], [11.21, 6.3, 3.7], [12.89, 3.56, 1.23], [10.15, 5.29, 11.27], [9.08, 8.82, 10.69], [11.41, 10.5, 1.6], [8.47, 4.39, 6.18], [7.53, 1.03, 1.43], [8.71, 14.38, 0.12]], "Te": [[7.34, 3.27, 14.69], [8.25, 12.24, 11.74], [4.71, 12.98, 7.42], [9.42, 5.27, 2.19], [0.98, 6.93, 7.73], [4.04, 13.14, 11.44], [14.03, 7.42, 5.62], [6.77, 7.85, 0.48], [0.1, 6.23, 14.36], [9.49, 9.56, 6.25], [11.19, 6.94, 7.71], [5.32, 13.28, 3.35], [3.54, 9.94, 5.46], [8.31, 12.66, 3.85], [14.11, 11.76, 10.87], [0.15, 0.5, 12.57], [5.71, 14.38, 9.57], [14.45, 5.15, 9.25], [9.96, 2.92, 14.05], [11.86, 10.76, 7.06], [4.97, 1.86, 6.43], [5.12, 6.45, 3.66], [6.81, 14.01, 13.22], [12.48, 5.1, 14.06], [2.44, 11.88, 14.41], [5.46, 7.87, 5.91]]}}, "density": {"method": "The volume that VASP's r²SCAN+rVV10 gave after the learned potential's quench.", "known_error": "It was about 4% under the measured density in 32 chalcogenide glasses and films.", "g_per_cm3": 4.59}, "thermal_conductivity": {"method": "Calculated by the harmonic theory of Allen and Feldman, in r²SCAN+rVV10 without spin, by our plane-wave PAW DFT code. That relaxed the cell's atoms again at its volume, to 0.003 eV/Å, and found its force constants by perturbation theory, at 300 eV and Γ. They were interpolated to 4×4×4 wavevectors. The long-ranged forces of the Born charges are left out in this cell, where the filled and empty levels at that k-point, which may be a defect's, lie within 0.5 eV, and the levels there are smeared by 0.05 eV. A mode's diffusivity sums its couplings to the others by the heat flux, and we gave that sum's delta function a Gaussian's standard deviation of 0.34 meV, which is four spacings of the lower half of the modes. The modes have Bose–Einstein statistics, and the structure is frozen at every temperature. Anharmonicity, the long free paths of sound waves, any electrons' heat and a film's interfaces are left out.", "known_error": "It usually reads low, and it failed its check on changes. For about 35 chalcogenide glasses and films at room temperature, it gave a median of about 0.75 of the measured value, and 0.6 to 1.15 for eight in ten. Most bulk selenides read about 0.7, as did Ge₂Sb₂Te₅, the best-measured film, while one laboratory's films and two Te-rich glasses mostly read high. It followed the changes among bulk Ge–Ga–Se glasses, but among like tellurides it did worse than assuming none. Other temperatures are unchecked, and many such glasses soften or crystallise below 600 K.", "cautions": ["Some of these results are doubtful; see the notes after them."], "at_300_k_w_per_m_k": 0.117, "along_x_y_and_z_at_300_k_w_per_m_k": [0.1, 0.128, 0.122], "by_temperature_w_per_m_k": {"100 K": 0.11, "150 K": 0.114, "200 K": 0.116, "250 K": 0.116, "300 K": 0.117, "400 K": 0.117, "500 K": 0.118, "600 K": 0.118}, "notes_on_the_results": {"cautions": ["In this cell, some interpolated modes away from Γ are imaginary, and are left out."]}}, "run_times": ["r²SCAN+rVV10 relaxation, perturbation theory and Allen–Feldman sums in our DFT code (100 atoms): 2,571 s on 16 vCPUs (AMD EPYC)."]}